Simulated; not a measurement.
{"fragment": "SiH3SiH2", "formula": "Si2H5", "face": "CoSi(100)", "about": "Part of a network of reactions for the thermal atomic layer deposition of CoSi on itself. The slab was cut from the crystal at rev-vdW-DF2's lattice (a = 4.419 Å), and is 7.5 Å thick, with its lowest 50% of atoms held and Co and Si outermost. In rev-vdW-DF2 it had the lowest surface energy, by only 1 to 3%, of 29 endings of 6 low-index faces that aren't polar, each in its smallest cell, at chemical potentials midway between those of the film's equilibria with its two neighbouring solids. In rev-vdW-DF2's tests of this slab with Cl, CO and an adatom, a finer k-mesh than the energies' moved an energy of adsorption by up to 0.008 eV (0.5%), a wider cell (where the site was the same) by 0.005 eV (0.3%), and more held layers by 0.01 eV (0.7%), where the percentages are of those energies' mean size. The clean slab has no moment in rev-vdW-DF2, but r²SCAN+rVV10 has a magnetic state that is 20 meV an atom lower, which isn't used.", "method": "Plane-wave PAW DFT. rev-vdW-DF2 made the structures and vibrations, from starts that learned potentials proposed, and r²SCAN+rVV10, optB88-vdW and RPBE are single points on those structures. optB88-vdW is close kin to rev-vdW-DF2, so their agreement shows little, and RPBE has no dispersion, so it binds large fragments too weakly. A star marks what is adsorbed. Each fragment is alone in its cell on a clean face, where a film that grows is crowded and rough. Energies are electronic, with no zero-point energy unless they say so. The slab is Co48Si48, with its lowest 48 atoms held, in a cell of 1.17 nm² by 22.5 Å, with a dipole correction. Its k-mesh is 2×2 shifted for structures and 3×3 for energies, which are extrapolated from a Gaussian smearing of 0.2 eV. Each energy had a search for lower electronic states. rev-vdW-DF2's also tested for a magnet, and the other methods have spin only where it found one. Free molecules and solids were relaxed in rev-vdW-DF2 too, in cells and meshes of their own, and each method has one cutoff for them and the slab. Atoms count as bonded within 1.22 times the sum of their covalent radii plus 0.1 Å, and hollows of different stacking aren't told apart. Wavenumbers are with the slab held still, so by the reduced mass the stretch of a bond to one of its atoms is too low, by up to about half where that atom is much the lighter.", "search": "The learned potential PET-MAD relaxed 40 starts, which were made by docking it at random sites. It then tried 16 changes to the lowest. Another learned potential relaxed 96 more starts. DFT relaxed 2 of the proposed structures.", "known_errors": ["Against 9 binding energies of H, O and small molecules on Ru, Rh and Ir, derived from measurements, the mean absolute error was 0.33 eV (29% of the mean size) in rev-vdW-DF2, 0.49 (43%) in r²SCAN+rVV10, 0.33 (29%) in optB88-vdW and 0.29 (25%) in RPBE. In rev-vdW-DF2, all of them were too strong. RPBE's error is mostly that of NH₃ and two alkanes, which it binds too weakly or not at all. In rev-vdW-DF2, 7 differences between them of over 0.2 eV (0.61 on average) were 25% off, and 100% had the right sign. So rev-vdW-DF2 missed our pass mark (0.2 eV and 25%, with differences under 50% off and 85% right in sign). Trends between faces are barely tested. No measured case had a halogen, a precursor or a large ligand, or was on Mo or a compound.", "A random 75 early fragments were searched again, about three times as hard and from another seed. In rev-vdW-DF2 that found a state over 0.1 eV lower (3% of a mean formation energy) in 6 of them, by at most 0.8 eV. The larger ones among them had had about 50 to 65 starts on PET-MAD, where later ones have 112."], "first_starts_that_became_something_else_on_PET-MAD": {"SiH2SiH2* + H*": 2, "2 SiH2* + H*": 1}, "formation_energy_eV": {"reaction": "2 SiH4(g) → SiH3SiH2* + 1.5 H2(g)", "rev-vdW-DF2": -2.43, "r²SCAN+rVV10": -2.8, "optB88-vdW": -2.12, "RPBE": -1.5, "range": "1.30 eV, 59% of their mean size (0.68 eV without RPBE)", "signs": "agree"}, "in_rev-vdW-DF2": {"bonded": "Si to 2 Co and 3 Si; H to 1 Co (×2); Si to 1 Co and 1 Si", "bonds_to_the_slab_Å": {"Si1–Co(s)": [2.29, 2.37], "Si1–Si(s)": [2.76, 2.8, 2.86], "H2–Co(s)": [1.57], "Si4–Co(s)": [2.31], "Si4–Si(s)": [2.83], "H5–Co(s)": [1.54]}, "own_bonds_Å": {"Si1–H2": 1.78, "Si1–H3": 1.51, "Si1–Si4": 2.42, "Si4–H5": 1.79, "Si4–H6": 1.5, "Si4–H7": 1.5}, "bader_charge_e": 0.06, "bader_charges_e": {"Si1": 1.04, "H2": -0.38, "H3": -0.63, "Si4": 1.66, "H5": -0.34, "H6": -0.64, "H7": -0.64}, "work_function_eV": {"clean": 4.79, "with_it": 4.85}, "d_band_centre_of_the_bonded_atoms_when_clean_eV": -1.15, "largest_move_of_a_slab_atom_Å": 0.14, "wavenumbers_cm-1": "103 152 191 257 284 370 429 453 473 590 631 646 673 836 902 905 1651 1773 2056 2066 2104", "poses_and_their_eV_above_it_on_the_structures_mesh": [["Si to 2 Co and 3 Si; H to 1 Co (×2); Si to 1 Co and 1 Si", 0.0], ["Si to 2 Co and 3 Si; H to 1 Co (×2); Si to 1 Co and 1 Si", 0.09]], "structure_Å": "Si1 0.00 0.00 1.42; H2 -1.76 0.19 1.60; H3 0.26 -1.06 2.46; Si4 0.76 2.20 2.10; H5 1.50 3.70 1.46; H6 1.84 2.00 3.11; H7 -0.41 2.81 2.82; Co(s) 0.65 -0.53 -0.80; Si(s) -0.42 1.72 -0.74; Si(s) -0.93 -2.14 -0.05; Si(s) 2.26 1.02 0.00; Co(s) -1.82 0.05 0.04; Co(s) 1.22 3.16 0.05"}, "run_times": ["a search for a fragment's poses with the learned potential PET-MAD (103 atoms): 311 s on 16 vCPUs (AMD EPYC).", "relaxations with a learned potential, and not DFT (103 atoms): 11 s on one shared H100.", "rev-vdW-DF2 relaxation of a slab, 3 runs (96 to 103 atoms): 26 to 99 s each on 16 vCPUs (AMD EPYC).", "rev-vdW-DF2 single point on a slab, with a search for lower electronic states, 3 runs (96 to 103 atoms): 20 to 634 s each on 16 vCPUs (AMD EPYC).", "r²SCAN+rVV10 single point on a slab, with a search for lower electronic states, 2 runs (96 to 103 atoms): 140 to 168 s each on 16 vCPUs (AMD EPYC).", "optB88-vdW single point on a slab, with a search for lower electronic states, 2 runs (96 to 103 atoms): 38 to 62 s each on 16 vCPUs (AMD EPYC).", "RPBE single point on a slab, with a search for lower electronic states, 2 runs (96 to 103 atoms): 33 to 52 s each on 16 vCPUs (AMD EPYC).", "rev-vdW-DF2 force constants of an adsorbate by finite differences in the DFT code, 2 runs (103 atoms): 310 to 479 s each on 16 vCPUs (AMD EPYC)."]}